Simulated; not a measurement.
{"formula": "CuV4O11", "space_group": "Cm", "property": "surface energy and band edges", "of": {"face": "(1 1 1)", "terminations": ["O, with VO2 at 0.46 Å beneath it as cut", "O, with O at 0.29 Å and O at 0.69 Å beneath it as cut"]}, "method": {"name": "r²SCAN on a slab", "program": "dft"}, "notes": ["Those differ slightly, which adds to the error of any difference between the runs, and can by itself fail a check.", "The cut breaks 8.1 V–O (1.66 to 1.88 Å) and 3.3 Cu–O (2.11 to 2.33 Å) bonds per nm², for the two new faces together.", "The slab's two sides differ, so its energy and stress are their means, and any pair of numbers is in the order of the terminations.", "The slab is bare and stoichiometric. A learned potential (PET-OMat) chose its cut and starting positions, from which r²SCAN relaxed it, with its middle held.", "The remaining notes are on the crystal's structure and ground state.", "r²SCAN can choose the wrong magnetic order, or give one to a crystal that really has none."], "caution": "Some of these results are doubtful; see the notes after them.", "values": {"mean_surface_energy_J_per_m2": null, "ionisation_energy_eV": null, "electron_affinity_eV": null}, "structure": {"cell": {"a": 15.098, "b": 3.519, "c": 7.192, "beta": 105.97}, "sites": [["Cu", "2a", 0, 0, 0], ["V", "2a", 0.1112, 0, 0.667], ["V", "2a", 0.3372, 0, 0.6906], ["V", "2a", 0.6725, 0, 0.3565], ["V", "2a", 0.8771, 0, 0.3373], ["O", "2a", 0.0049, 0, 0.5219], ["O", "2a", 0.0957, 0, 0.8857], ["O", "2a", 0.1893, 0, 0.4347], ["O", "2a", 0.2622, 0, 0.8146], ["O", "2a", 0.3767, 0, 0.4111], ["O", "2a", 0.4421, 0, 0.8529], ["O", "2a", 0.5734, 0, 0.1948], ["O", "2a", 0.6391, 0, 0.6125], ["O", "2a", 0.7538, 0, 0.2234], ["O", "2a", 0.828, 0, 0.601], ["O", "2a", 0.9155, 0, 0.147]], "relaxed_in": "r²SCAN", "starting_structure": "a calculated one from the Materials Project", "slab": {"atoms": 96, "thickness_A": 17.9, "surface_cell": {"a": 7.75, "b": 8.01, "gamma": 81.9}}}, "ground_state": {"method": "r²SCAN", "program": "dft", "energy_above_hull_meV_per_atom": 35, "magnetic_order": "ferromagnetic", "kind_of_order_is_decided_in_this_method": false}, "notes_on_the_results": {"notes": ["The slab, or the cell that it's set against, may not have kept the crystal's state of spins and orbitals, since the slab has under a quarter of that cell's gap. So its figures are unreliable, and none is given as a value.", "The remaining notes are on the crystal's structure and ground state.", "The magnetic order is undecided, since the lowest states are too close to rank with confidence.", "Without a U, the gap in r²SCAN of a compound with moments on an open d shell can be several times too narrow."], "on_the_method": {"known_error": "None applies, since it gives no value."}}, "run_times": {"this_property": ["The learned potential PET-OMat, first guess at the structure, which DFT may not use (16 atoms): 17 s on 4 vCPUs (Intel Xeon).", "The learned potential PET-OMat, screening and relaxations of candidate slabs, 5 runs: from 2.1 min (at most 96 atoms, 1 face) to 10 min (at most 96 atoms, 13 faces) on 16 vCPUs, summing to 24 min.", "r²SCAN single point, 17 runs (spin-polarised): from 22 s (16 atoms, 160 k-points) to 14 min (96 atoms, 49 k-points, cell with vacuum) on 16 vCPUs (AMD EPYC), summing to 58 min.", "r²SCAN single point, 3 runs (16 atoms, spin-polarised): from 34 s (72 k-points) to 46 s (81 k-points) on 4 vCPUs (AMD EPYC), summing to 2.0 min.", "r²SCAN single point, 3 runs (96 atoms, 49 k-points, spin-polarised, cell with vacuum): 8.4 to 10 min each on 32 vCPUs (AMD EPYC), summing to 28 min.", "r²SCAN relaxation in a fixed cell, 8 runs (spin-polarised, cell with vacuum): from 2.0 min (64 atoms, 6 k-points, 10 steps) to 25 min (96 atoms, 25 k-points, 12 steps) on 16 vCPUs (AMD EPYC), summing to 83 min.", "r²SCAN single point with band energies, 2 runs (spin-polarised, cell with vacuum): 10 min (144 atoms, 8 k-points, bands at 17 k-points) and 16 min (96 atoms, 49 k-points, bands at 20 k-points) on 16 vCPUs (AMD EPYC).", "r²SCAN single point with band energies (16 atoms, 36 k-points, bands at 1 k-point, spin-polarised): 19 s on 4 vCPUs (AMD EPYC).", "HSE06 single point with band energies (16 atoms, 36 k-points, bands at 2 k-points, spin-polarised): 66 s on 16 vCPUs (AMD EPYC).", "HSE06 single point, unfinished, 2 runs (64 atoms, 9 k-points, spin-polarised, cell with vacuum): 6.2 h each on 16 vCPUs (AMD EPYC).", "HSE06 single point, unfinished (96 atoms, 6 k-points, spin-polarised, cell with vacuum): 5.0 h on 32 vCPUs (AMD EPYC).", "r²SCAN single point (80 atoms, 12 k-points, spin-polarised, cell with vacuum): 18 min on 16 vCPUs (AMD EPYC).", "r²SCAN single point (80 atoms, 80 k-points, spin-polarised, cell with vacuum): 50 min on 32 vCPUs (AMD EPYC).", "Together these used 457 vCPU-hours.", "These runs were for 5 cuts of its faces together."]}}